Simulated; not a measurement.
{"formula": "Hf7ZrO16", "space_group": "P-1", "property": "point defect", "of": {"defect": "O vacancy", "site": ["O", "2i", 0.2442, 0.9525, 0.3635]}, "method": {"name": "r²SCAN supercell at one k-point, searched from several starting structures in PBEsol, relaxed in VASP, given its energies by single points in our DFT code, corrected for its size, and set against HSE06's band edges", "program": "VASP 6.6.1 for the supercells' structures, with our DFT code for their energies, our DFT code for the band edges and the permittivity, and pydefect 0.10.1 for the correction", "known_error": "Seven anion vacancies' levels were 0.6 eV from measured ones on average; formation energies were 0.5 eV off for Schottky and Frenkel pairs, nearly all in halides, and a like calculation of neutral oxygen vacancies was 0.8 eV off. All those tests but the oxygen vacancies' had VASP's energies for the supercells, and not our DFT code's. The cells weren't relaxed again in our DFT code, which would usually change the energies only slightly. A capture's relaxation and emission peak are more sensitive to that."}, "notes": ["The remaining notes are on the crystal's structure and ground state.", "The gap in r²SCAN is typically 20 to 30% too narrow, by our tests."], "caution": "Some of these results are doubtful; see the notes after them.", "values": {"host_band_gap_eV": 5.58, "stable_charges": [2, 1, 0], "further_charges_may_be_stable": true, "transition_levels": [{"charges": "+2/+1", "above_valence_band_eV": 3.46, "below_conduction_band_eV": 2.12}, {"charges": "+1/0", "above_valence_band_eV": 4.05, "below_conduction_band_eV": 1.54}], "formation_energy_with_fermi_level_at_valence_band_top_eV": {"+2": -6.19, "+1": -2.73, "0": 1.32}, "formation_energy_with_fermi_level_in_mid_gap_eV": -0.6, "growth_for_these_energies": {"favours_the_defect": "most", "chemical_potentials_from_elements_at_0_K_eV": {"O": -5.42}, "in_equilibrium_with": ["solid ZrO₂ from the Materials Project", "solid ZrO (structure by analogy)"]}, "opposite_growth": {"chemical_potentials_from_elements_at_0_K_eV": {"O": -1.1}, "in_equilibrium_with": ["O₂ gas at 1000 K and 1 bar"], "adds_to_formation_energy_eV": 4.32}, "unpaired_electrons": {"+2": 0, "+1": 1, "0": 0}, "capture_of_a_carrier": {"charge_before": 1, "captures": "hole", "zero_phonon_line_eV": 3.46, "relaxation_energy_eV": null, "mean_phonon_energy_meV": null, "huang_rhys_factor": null, "classical_barrier_to_nonradiative_capture_eV": null, "emission_peak_if_radiative_eV": null, "emission_width_at_300_K_eV": null}}, "structure": {"cell": {"a": 8.501, "b": 8.502, "c": 9.49, "alpha": 110.88, "beta": 108.04, "gamma": 104.81}, "sites": [["Hf", "2i", 0.1248, 0.1172, 0.284], ["Hf", "2i", 0.1249, 0.6171, 0.784], ["Hf", "2i", 0.1667, 0.4087, 0.0337], ["Hf", "2i", 0.166, 0.9085, 0.5341], ["Hf", "2i", 0.3331, 0.091, 0.9659], ["Hf", "2i", 0.3327, 0.59, 0.4655], ["Hf", "2i", 0.375, 0.3833, 0.7161], ["Zr", "2i", 0.3758, 0.8832, 0.2169], ["O", "2i", 0.0886, 0.1317, 0.887], ["O", "2i", 0.0887, 0.6315, 0.387], ["O", "2i", 0.1094, 0.6458, 0.0139], ["O", "2i", 0.1103, 0.1475, 0.5154], ["O", "2i", 0.1317, 0.345, 0.2349], ["O", "2i", 0.1318, 0.8452, 0.7348], ["O", "2i", 0.2442, 0.9525, 0.3635], ["O", "2i", 0.2447, 0.4518, 0.8629], ["O", "2i", 0.2551, 0.0494, 0.1371], ["O", "2i", 0.2552, 0.5479, 0.637], ["O", "2i", 0.3667, 0.1546, 0.7648], ["O", "2i", 0.3678, 0.6529, 0.2649], ["O", "2i", 0.3896, 0.3528, 0.4847], ["O", "2i", 0.3895, 0.8528, 0.9837], ["O", "2i", 0.4098, 0.8668, 0.612], ["O", "2i", 0.4113, 0.368, 0.1122]], "relaxed_in": "r²SCAN", "starting_structure": "an ordered model of a disordered alloy, made by putting other elements into a structure from the Materials Project or the Crystallography Open Database and relaxing it with the learned potential PET-OMat"}, "ground_state": {"method": "r²SCAN", "program": "our DFT code", "energy_above_hull_meV_per_atom": 0, "magnetic_order": "none"}, "notes_on_the_results": {"notes": ["Charges from +2 to 0 were calculated, in a supercell of 96 atoms whose images lie 10.2 Å apart. There, at one mean-value k-point, away from Γ, VASP relaxed eight defect structures with PBEsol, and then, with r²SCAN, the best at each charge that the defect held. A relaxation stops, often at its first step in the second functional, once it is predicted to gain under 4 meV more in the first or 8 meV in the second, and that gain is counted. One that runs out of steps may have up to 50 meV left. The size correction (after Kumagai and Oba) uses a static permittivity of 15 to 20 by axis. Of three sites it is on the one that is lowest at a charge of +2, by 0.65 and 0.65 eV in PBEsol. Its other charges were started only there, and on another site its levels may differ. Of the 16 sites that O has, only three were calculated.", "Aligned by the mean electrostatic potential, HSE06's valence-band top lies 0.69 eV below r²SCAN's, and its conduction-band bottom 0.43 eV above r²SCAN's, whose gap is 4.46 eV with the supercell's settings. These values leave out spin–orbit coupling, which hardly changes the ground state's gap. Unless it is said below, a deep level stays put while those edges move, so its depth changes by that edge's shift.", "The formation energies and levels are from single points in our DFT code with r²SCAN, at the same k-point, on the structures that VASP relaxed: the perfect cell's and the defect's at charges of +2, +1 and 0. The elements' energies are our DFT code's too, as the chemical potentials are. The structures, the spins, the orbitals that decide which states count and the relaxation that follows a capture are VASP's. So are r²SCAN's own gap and band edges above, and the energy by which the perfect crystal traps a carrier, which therefore compares only roughly with the energies here.", "At a charge of +2, its 2 nearest Hf (at first 2.04 to 2.14 Å away) move about 0.2 Å outwards, and its nearest Zr (at first 2.06 Å away) moves about 0.25 Å outwards. At a charge of +1, with one unpaired electron and 74% of the atoms' spin on one Zr and two Hf, its 2 nearest Hf (at first 2.04 to 2.14 Å away) move about 0.1 Å outwards, and its nearest Zr (at first 2.06 Å away) moves about 0.1 Å outwards. At a charge of 0, its 2 nearest Hf (at first 2.04 to 2.14 Å away) move by under 0.05 Å on average, and its nearest Zr (at first 2.06 Å away) moves by under 0.05 Å on average.", "At a charge of +1 the defect can capture a hole from the valence-band top, which frees 3.46 eV. The energy that the atoms then give to phonons is too sensitive to the small forces that were left on the initial structure, so it isn't given, and nor is what follows from it. Any error in HSE06's gap passes into these energies. The hole is taken from its band's edge, though by this method it first traps itself in this crystal, by 0.40 eV, which would lower the zero-phonon line by as much.", "No run was made at a negative charge, since the search stops where PBEsol shows no level of the defect's own for more electrons, so such a state isn't ruled out.", "O₂ is taken as no richer than at 1000 K and 1 bar, and all else is at 0 K. With the Fermi level less than 3.09 eV above the valence-band top its energy is below zero, so it would form until it had pushed the Fermi level back.", "HSE06 often makes so wide a gap too narrow, by a few tenths of an eV or, in the widest, by over 2 eV, so levels may lie further from one edge or both than is given, and one just inside the true gap may be missed. The edges' error also passes into the formation energies of charged states, and of those with a shallow or localised carrier."]}, "run_times": {"this_property": ["Our DFT code, r²SCAN single point, 5 runs: from 41 s (96 atoms, 1 k-point) to 3.4 min (95 atoms, 1 k-point, spin-polarised, charged cell) on 4 vCPUs (Intel Xeon), summing to 8.1 min.", "Our DFT code, HSE06 single point with band energies (48 atoms, 12 k-points, bands at 3 k-points): 4.9 min on 32 vCPUs (AMD EPYC).", "Our DFT code, r²SCAN single point with band energies (48 atoms, 36 k-points, bands at 4 k-points): 65 s on 4 vCPUs (Intel Xeon 6975P-C).", "Our DFT code, r²SCAN DFPT Γ-point phonons, permittivity and Born charges with their ground state (48 atoms, 3×3×3 k-mesh, further k-points of its own for the field's response): 13 s on one H100 GPU.", "pydefect, finite-size charge corrections, 10 runs: 2 s each on 4 vCPUs (Intel Xeon), summing to 20 s.", "Its runs, timed or not, include those on the perfect crystal, and any on an element, but not those behind its hull of competing phases."]}}